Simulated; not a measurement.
{"formula": "CaBiRh2O6", "space_group": "R3", "property": "relaxed structure and formation energy", "method": {"name": "r²SCAN", "program": "dft", "known_error": "On oxides and halides in our tests, it missed measured formation enthalpies by 0.07 eV per atom and volumes by 1% on average. Its competing phases and elements may have used any of our builds. Put on one zero, their energies agreed within 0.13 meV per atom in nine of ten, but about one magnetic run in fifty ended in another state."}, "notes": ["A learned potential took the relaxation's first steps, and DFT finished it. No distortion of lower symmetry was looked for, except any that an order of spins or orbitals brings, so the crystal may be unstable against one.", "The values with spin–orbit coupling rest on a further run, with no atom moved and the spins started along c. All the others leave it out. In our tests on four compounds of Pb, formation energies lay 0.12 eV per atom below measured enthalpies on average without the coupling, and 0.03 below with it.", "The hull is built from a list of measured and predicted phases of these elements, in the same method. Most of those were relaxed by a learned potential and then loosely by DFT, which in a few left the potential's cell as it was.", "In our tests the cohesive energies of 22 transition metals missed by 0.4 eV per atom on average, and a compound carries its elements' errors in proportion.", "Without spin–orbit coupling, which lowers free atoms of Tl, Pb, Bi and Po, the cohesive energy is too high.", "The states at the Fermi level are averaged over about 0.1 eV.", "A label such as Rh1 counts that element's sites, in the structure's order.", "The formation energy is relative to fcc Ca, rhombohedral Bi, fcc Rh and O₂ molecules.", "Our list of phases has no other structure of this formula, so none was compared.", "Without a U, r²SCAN can turn an insulating oxide or halide with moments into a metal.", "r²SCAN can give a metal moments that are too large, or that the real one lacks, and can choose the wrong order."], "caution": "Some of these results are doubtful; see the notes after them.", "structure": {"cell": {"a": 5.579, "c": 13.24}, "sites": [["Ca", "3a", 0, 0, 0], ["Bi", "3a", 0, 0, 0.4955], ["Rh", "3a", 0, 0, 0.2664], ["Rh", "3a", 0, 0, 0.7657], ["O", "9b", 0.0145, 0.4139, 0.5243], ["O", "9b", 0.0294, 0.6109, 0.0315]], "relaxed_in": "r²SCAN", "before_relaxation": {"source": "a calculated one from the Alexandria database", "space_group": "R3", "cell": {"a": 5.64, "c": 13.527}, "sites": [["Ca", "3a", 0, 0, 0], ["Bi", "3a", 0, 0, 0.4967], ["Rh", "3a", 0, 0, 0.2697], ["Rh", "3a", 0, 0, 0.7691], ["O", "9b", 0.0173, 0.4125, 0.5297], ["O", "9b", 0.0295, 0.6141, 0.0357]]}}, "values": {"formation_energy_eV_per_atom": -1.477, "energy_above_hull_meV_per_atom": 57, "cohesive_energy_eV_per_atom": 4.71, "band_gap_eV": 0.0, "states_at_fermi_level_per_eV_per_atom": 0.42, "unenhanced_sommerfeld_coefficient_mJ_per_K2_per_mol_of_atoms": 1.0, "density_g_per_cm3": 7.69, "volume_Å3_per_atom": 11.9, "magnetic_order": "ferromagnetic", "kind_of_order_is_decided_in_this_method": false, "net_moment_μB_per_formula_unit": 0.71, "formation_energy_with_spin_orbit_eV_per_atom": -1.434, "band_gap_with_spin_orbit_eV": 0.0, "states_at_fermi_level_with_spin_orbit_per_eV_per_atom": 0.46, "dimensions_of_bonding": 3, "is_polar": true, "nearest_neighbours_Å": {"Rh–O": 2.02, "Bi–O": 2.3, "Ca–O": 2.3}, "neighbours": {"Ca": "9 O (3 at 2.30, 3 at 2.49 and 3 at 3.08 Å) [3 more O at 3.36 Å]", "Bi": "6 O (3 at 2.30 and 3 at 2.33 Å)", "Rh1": "6 O (3 at 2.02 and 3 at 2.03 Å) [RhO₆ octahedron, angles 83 to 98°]", "Rh2": "6 O (3 at 2.03 and 3 at 2.04 Å) [RhO₆ octahedron, angles 83 to 102°]", "O1": "2 Rh at 2.02 and 2.03 Å (149° apart), 1 Bi at 2.30 Å and 2 Ca at 2.49 and 3.08 Å", "O2": "2 Rh at 2.03 and 2.04 Å (146° apart), 1 Ca at 2.30 Å and 1 Bi at 2.33 Å"}, "shortest_distances_of_other_pairs_Å": {"Bi–Rh": 3.03, "Ca–Rh": 3.1, "Ca–Bi": 3.87, "Rh–Rh": 3.9}, "lowest_mixture_of_other_formulas": [{"formula": "Bi12Rh12O41", "space_group": "Imm2", "share_of_atoms": 0.382, "formation_energy_eV_per_atom": -1.131, "structure_is_from": "the Materials Project"}, {"formula": "CaRh2O4", "space_group": "Pnma", "share_of_atoms": 0.309, "formation_energy_eV_per_atom": -1.662, "structure_is_from": "the Materials Project"}, {"formula": "CaRhO3", "space_group": "Cmcm", "share_of_atoms": 0.206, "formation_energy_eV_per_atom": -1.919, "structure_is_from": "the Materials Project"}, {"formula": "CaBi2O4", "space_group": "C2/c", "share_of_atoms": 0.103, "formation_energy_eV_per_atom": -1.875, "structure_is_from": "the Materials Project"}], "energy_above_that_mixture_meV_per_atom": 57}, "notes_on_the_results": {"notes": ["Through its 9 O, Ca shares faces with 2 Rh, edges with 3 Bi and 6 Rh, and corners with 6 Ca and 3 Bi. Through its 6 O, Bi shares a face with 1 Rh, edges with 3 Ca and 3 Rh, and corners with 3 Ca and 3 Rh. Through its 6 O, Rh1 shares faces with 1 Ca and 1 Bi, edges with 3 Ca, and corners with 3 Bi and 6 Rh (Rh–O–Rh 146 to 149°). Through its 6 O, Rh2 shares a face with 1 Ca, edges with 3 Ca and 3 Bi, and corners with 6 Rh (Rh–O–Rh 146 to 149°).", "The magnetic order is undecided, since the lowest states are too close to rank with confidence."]}, "run_times": {"relaxation_and_ground_state": ["The learned potential PET-MAD, first guess at the structure, which DFT may not use (10 atoms): 10 s on 4 vCPUs (Intel Xeon).", "r²SCAN single point, 11 runs (10 atoms): from 8 s (162 k-points, light settings) to 31 s (9×9×9 k-mesh) on 4 vCPUs (AMD EPYC), summing to 3.3 min.", "r²SCAN single point, 5 runs (spin-polarised): from 7 s (20 atoms, 81 k-points, light settings) to 23 s (20 atoms, 108 k-points, light settings) on 16 vCPUs (AMD EPYC), summing to 77 s.", "r²SCAN relaxation (10 atoms, 7×7×7 k-mesh, spin-polarised, 7 steps): 22 s on 16 vCPUs (AMD EPYC).", "r²SCAN single point with band energies, 3 runs (10 atoms, 9×9×9 k-mesh, spin-polarised): from 19 s (bands at 15 k-points) to 30 s (bands at 294 k-points) on 16 vCPUs (AMD EPYC), summing to 69 s.", "r²SCAN single point with density of states (10 atoms, 162 k-points, 1,296-point k-mesh for the density of states, spin-polarised): 16 s on 16 vCPUs (AMD EPYC).", "r²SCAN+SOC single point with density of states (10 atoms, 162 k-points, 1,296-point k-mesh for the density of states): 46 s on 16 vCPUs (AMD EPYC).", "Together these used 75 vCPU-minutes."]}}